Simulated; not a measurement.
{"material": "amorphous La₆₄Hf₃₀Zr₆ oxide", "family": "amorphous high-κ oxides", "design": {"base": "La", "second": "Hf", "second_percent": 30, "third": "Zr", "third_percent": 6, "fourth": null, "fourth_percent": 0, "nitrogen": 0}, "nominal_atomic_percent": {"Hf": 11.19, "La": 23.88, "O": 62.69, "Zr": 2.24}, "method": "One cell of this glass, which learned potentials quenched from the melt and DFT then relaxed. One cell's values scatter about the glass's. Springs kept the hot anions from pairing. So fast a quench leaves more disorder than a real glass has, and the composition may really crystallise or unmix. VASP then calculated the cells in r²SCAN+rVV10 at one k-point, without spin. A learned potential proposes how the ions follow a strain or a field, and directions in which it slides are pinned. That can leave one cell's modulus a fifth too high. The moduli are Voigt's averages, an upper bound. Neighbours are counted within 1.32 times the cation's usual distance to its three nearest anions, and their means are over the cations. The mean bond length averages each kind of bond's median. The formation energy is from the elements' crystals and molecules, with no correction. The electrons' responses are plain r²SCAN's. The spectrum is of independent electrons on a finer mesh, with the empty bands raised by HSE06's shift. Tauc's line is fitted where α is 30,000 to 200,000 per cm, and no gap is given where it ends well below the cells' lowest transitions. The index is at 633 nm, from ε∞ in a finite field, with that spectrum's dispersion.", "check_against_measurements": {"summary": "Against measurements on dense films and bulk glasses of oxides and oxynitrides, this method's mean error, and its root-mean-square error in a change, were: density 1% low and 5% (45 cases); Young's modulus 18% low and 21% (29 cases); index 1% high and 3% (34 cases); dielectric constant κ 3% low and 37% (76 cases); Tauc gap 13% low and 23% (31 cases, and 1 with no value). Over amorphous materials of all sorts, they were 1% high and 2% for 50 bond lengths, and 1% high and 13% for 53 coordination numbers. No formation energy or thermal conductivity was compared.", "properties": {"density": {"bar": "met", "least_change_taken_as_resolved": "12%"}, "Young's modulus": {"bar": "missed, with an error in a change of 21% (23% among films), against a bar of 11% and 64% for predicting no change", "least_change_taken_as_resolved": "26%"}, "refractive index": {"bar": "missed, with an error in a change of 4.1% among films, against a bar of 3.5% and 19% for predicting no change", "least_change_taken_as_resolved": "7%"}, "dielectric constant κ": {"bar": "missed, with an error in a change of 37% (45% among films), against a bar of 15% and 90% for predicting no change", "least_change_taken_as_resolved": "57%"}, "Tauc gap": {"bar": "missed, with an error in a change of 23%, against a bar of 9% and 39% for predicting no change", "least_change_taken_as_resolved": "26%"}, "mean bond length": {"bar": "missed, with an error in a change of 2.7% among films, against a bar of 2% and 22% for predicting no change", "least_change_taken_as_resolved": "4%"}, "mean coordination number": {"bar": "missed, with an error in a change of 13% (15% among films), against a bar of 10% and 69% for predicting no change", "least_change_taken_as_resolved": "17%"}}}, "known_limit": "In the comparison with measurements, five of nine films with much La or Zr had a calculated κ of 1.6 to 1.8 times the measured one, though two of LaLuO₃ had a third too little. So a rise in κ that comes from adding either may not be real.", "atoms_in_the_cell": {"Hf": 11, "La": 24, "O": 62, "Zr": 2}, "density_g_per_cm3": 7.37, "youngs_modulus_gpa": 117.916, "mean_coordination": 6.73, "mean_bond_length_angstrom": 2.372, "formation_energy_ev_per_atom": -3.766, "bulk_modulus_gpa": 111.939, "shear_modulus_gpa": 44.516, "failures": [], "structure_from_the_learned_potential": {"cubic_cell_side_angstrom": 11.418, "positions_angstrom": {"Hf": [[1.221, 4.769, 0.282], [0.475, 8.176, 10.577], [10.075, 5.938, 6.159], [4.339, 8.688, 10.641], [1.393, 10.422, 8.566], [5.734, 6.018, 1.675], [4.506, 9.55, 6.908], [2.454, 7.551, 1.595], [4.567, 3.806, 6.825], [10.258, 11.232, 5.651], [9.961, 0.473, 10.556]], "La": [[4.486, 4.07, 10.379], [8.135, 3.611, 0.511], [2.582, 0.125, 0.629], [10.061, 5.981, 2.603], [7.042, 0.371, 1.289], [4.507, 2.668, 2.313], [1.011, 8.35, 5.346], [11.308, 2.167, 2.043], [8.031, 8.438, 4.449], [9.666, 8.934, 8.142], [2.064, 4.73, 3.882], [3.986, 1.029, 8.868], [7.829, 2.44, 8.236], [9.951, 5.396, 9.508], [6.448, 6.74, 8.156], [7.247, 4.114, 4.526], [0.724, 2.759, 8.234], [2.268, 1.129, 5.063], [4.621, 6.746, 4.95], [6.801, 0.55, 5.091], [4.73, 9.762, 3.1], [7.939, 8.21, 0.267], [2.282, 6.29, 8.272], [10.666, 10.234, 2.146]], "O": [[11.218, 9.965, 4.341], [0.572, 6.171, 10.293], [0.972, 6.112, 1.836], [11.199, 10.096, 9.919], [10.169, 0.886, 3.83], [10.267, 7.941, 6.089], [0.677, 3.029, 4.253], [0.807, 8.797, 1.065], [5.954, 7.626, 2.954], [0.057, 5.259, 7.615], [4.749, 8.407, 8.685], [2.742, 7.853, 3.559], [7.831, 4.338, 9.74], [8.89, 11.175, 8.806], [9.289, 4.005, 6.292], [1.058, 8.308, 8.588], [9.503, 3.67, 3.301], [8.814, 1.424, 6.02], [7.11, 1.148, 10.26], [1.49, 0.893, 9.224], [5.383, 2.907, 8.549], [0.064, 1.498, 6.272], [0.148, 6.03, 4.688], [6.737, 2.086, 3.096], [3.546, 2.839, 4.396], [10.072, 2.253, 9.446], [5.993, 5.316, 6.239], [9.344, 8.275, 2.401], [1.953, 3.434, 1.608], [8.813, 10.426, 0.19], [5.859, 4.072, 0.839], [5.377, 4.945, 3.405], [8.857, 6.511, 7.796], [9.916, 7.643, 10.465], [5.67, 7.139, 11.276], [4.692, 0.349, 1.989], [3.903, 1.882, 11.088], [7.869, 5.873, 1.398], [1.737, 0.516, 2.818], [2.63, 7.515, 10.818], [3.007, 10.206, 9.995], [8.689, 6.156, 4.589], [5.968, 9.99, 11.121], [10.728, 4.245, 0.483], [7.586, 8.684, 9.251], [0.041, 10.302, 7.022], [2.986, 2.505, 7.24], [4.657, 10.749, 5.205], [9.19, 1.565, 0.789], [4.417, 5.343, 8.405], [3.608, 9.209, 1.151], [3.162, 8.096, 6.412], [0.124, 0.436, 0.452], [3.655, 5.903, 1.445], [6.004, 8.277, 6.129], [3.133, 5.182, 5.996], [5.782, 11.013, 7.893], [8.573, 10.189, 5.888], [2.897, 10.827, 7.239], [7.059, 10.392, 3.226], [2.115, 4.121, 9.964], [6.121, 2.633, 6.054]], "Zr": [[7.027, 10.664, 9.441], [10.2, 2.691, 5.013]]}}, "structure_relaxed_by_dft": {"cubic_cell_side_angstrom": 11.34, "positions_angstrom": {"Hf": [[1.293, 4.755, 0.307], [0.447, 8.11, 10.523], [9.976, 5.887, 6.103], [4.332, 8.609, 10.522], [1.364, 10.343, 8.523], [5.689, 5.92, 1.6], [4.478, 9.524, 6.838], [2.46, 7.498, 1.564], [4.49, 3.712, 6.673], [10.209, 11.146, 5.619], [9.93, 0.518, 10.473]], "La": [[4.478, 3.999, 10.309], [8.093, 3.549, 0.352], [2.558, 0.057, 0.66], [9.979, 5.919, 2.54], [6.972, 0.409, 1.3], [4.415, 2.605, 2.386], [1.015, 8.27, 5.32], [11.267, 2.199, 2.053], [8.003, 8.383, 4.416], [9.59, 8.867, 8.086], [2.05, 4.739, 3.917], [3.951, 1.004, 8.842], [7.724, 2.456, 8.084], [9.903, 5.313, 9.437], [6.447, 6.512, 8.303], [7.195, 4.049, 4.456], [0.724, 2.765, 8.198], [2.319, 1.068, 5.112], [4.638, 6.7, 4.932], [6.732, 0.486, 5.108], [4.73, 9.655, 3.13], [7.849, 8.163, 0.297], [2.279, 6.235, 8.232], [10.548, 10.179, 2.122]], "O": [[11.18, 9.899, 4.291], [0.574, 6.105, 10.226], [0.956, 6.11, 1.827], [11.091, 10.016, 9.877], [10.124, 0.882, 3.799], [10.173, 7.883, 6.016], [0.708, 3.009, 4.281], [0.849, 8.789, 1.068], [5.951, 7.557, 2.789], [0.058, 5.205, 7.547], [4.739, 8.338, 8.564], [2.775, 7.71, 3.537], [7.594, 4.491, 9.555], [8.852, 11.183, 8.73], [9.182, 3.955, 6.279], [1.003, 8.249, 8.533], [9.462, 3.644, 3.3], [8.757, 1.401, 5.962], [7.013, 1.213, 10.205], [1.339, 0.869, 9.235], [5.322, 2.85, 8.423], [0.062, 1.47, 6.276], [0.134, 5.981, 4.647], [6.675, 2.05, 3.128], [3.693, 2.874, 4.638], [9.905, 2.397, 9.463], [5.95, 5.261, 6.222], [9.275, 8.203, 2.332], [1.993, 3.432, 1.661], [8.723, 10.4, 0.106], [5.836, 3.935, 0.87], [5.276, 4.927, 3.353], [8.809, 6.475, 7.746], [9.822, 7.552, 10.447], [5.64, 7.002, 11.057], [4.678, 0.322, 2.007], [3.852, 1.814, 11.034], [7.804, 5.779, 1.323], [1.848, 0.6, 2.848], [2.599, 7.476, 10.719], [3.0, 10.126, 9.905], [8.596, 6.093, 4.545], [5.915, 9.919, 11.04], [10.709, 4.219, 0.523], [7.52, 8.643, 9.175], [0.069, 10.2, 6.956], [2.902, 2.476, 7.242], [4.467, 10.828, 5.14], [9.143, 1.565, 0.796], [4.372, 5.288, 8.373], [3.643, 9.121, 1.144], [3.143, 8.078, 6.355], [0.131, 0.435, 0.501], [3.598, 5.801, 1.267], [5.901, 8.487, 5.764], [3.077, 5.199, 5.996], [5.773, 10.975, 7.82], [8.532, 10.104, 5.9], [2.859, 10.791, 7.21], [7.056, 10.31, 3.185], [2.117, 4.077, 9.898], [6.162, 2.585, 6.029]], "Zr": [[7.013, 10.63, 9.399], [10.144, 2.665, 5.003]]}}, "run_times": ["melt and quench on the learned potential PET-MAD-S 1.6, 6 runs (99 to 102 atoms): 8,058 to 12,116 s each on 4 vCPUs (AMD EPYC).", "r²SCAN+rVV10 relaxation in VASP, 6 runs (99 to 102 atoms): 563 to 4,730 s each on 16 vCPUs (AMD EPYC, Intel Xeon).", "r²SCAN response to a field in VASP, 4 runs (99 to 102 atoms): 2,339 to 3,613 s each on 16 vCPUs (AMD EPYC, Intel Xeon).", "r²SCAN+rVV10 force constants in VASP, 4 runs (99 to 102 atoms): 1,072 to 2,359 s each on 16 vCPUs (AMD EPYC, Intel Xeon).", "r²SCAN+rVV10 elastic constants in VASP, 6 runs (99 to 102 atoms): 1,625 to 3,120 s each on 16 vCPUs (AMD EPYC, Intel Xeon).", "HSE06 levels in VASP, 4 runs (99 to 102 atoms): 391 to 608 s each on 16 vCPUs (AMD EPYC, Intel Xeon).", "r²SCAN optical spectrum in VASP, 4 runs (99 to 102 atoms): 1,141 to 1,462 s each on 16 vCPUs (AMD EPYC, Intel Xeon)."]}